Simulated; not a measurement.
{"guest": "Pt", "face": "TaSi₂(10-12)", "about": "Pt in place of Ta, from the face inwards. That bears on whether it gathers at the face of a growing film of TaSi2, or is buried in it. The face was cut from the crystal with a = 4.80, c = 6.59 Å, with Si outermost.", "method": "Plane-wave PAW DFT in VASP 6.6.1, with its usual datasets at 450 eV. rev-vdW-DF2 made the structures, from the proposals of the learned potential PET-MAD. RPBE, BEEF-vdW and r²SCAN+rVV10 are single points on those, with all lengths scaled to each one's own lattice. The face is an ideal one, in a small cell with no other defect, and energies are electronic unless they say otherwise. The slab is Ta24Si52, 10.2 Å thick with its lowest 24 atoms held, in a cell of 1.02 nm² by 23.9 Å. Its k-mesh is 2×2 shifted for structures and 4×3 shifted for energies, which are extrapolated from a Gaussian smearing of 0.2 eV, and have a dipole correction. The slab's runs have no spin, and each state was tested for a magnet from one start in rev-vdW-DF2. As the clean slab relaxed, an atom moved by 0.37 Å from the ideal cut. Against rev-vdW-DF2's, lengths are +0.6% in RPBE, +0.0% in BEEF-vdW, -0.5% in r²SCAN+rVV10. The guest is counted from solid Pt, and the atom that it replaces from solid Ta, which needn't be in equilibrium with this compound.", "search": "One Ta atom was replaced in each of 4 of its planes. At each site, PET-MAD relaxed 32 starts up to 1.5 Å off the site, and DFT the lowest one or two that stayed within 2.4 Å of it and left the other atoms on theirs. Any structure in which whole planes of the film had slid was set aside, even if lower, since these values are for the unfaulted film. The guest may be lower between the atoms, on top of the face, or where a neighbour has filled the site, none of which is sought here, and nor is any barrier.", "known_errors": ["Our check against measurements, mostly quoted ones, had only lone atoms in pure metals, with no halogen and only two on a lattice site. It added the interstitials' zero-point energies. For the deepest H's energy against the enthalpy of solution in the bulk, in 14 cases (H), rev-vdW-DF2 was off by a mean 0.11 eV (24% of their mean size), and by 21% in the changes between them, which met our mark. The first figure is 42% in RPBE, 52% in BEEF-vdW and 23% in r²SCAN+rVV10. For the face's state against the deepest, beside the enthalpy of segregation, in 15 cases (C, S, Si and H), rev-vdW-DF2 was off by a mean 0.29 eV (23% of their mean size), and by 56% in the changes between them, which missed our mark. The first figure is 25% in RPBE, 25% in BEEF-vdW and 30% in r²SCAN+rVV10. Those on a lattice site were off by 0.70 eV (50%) and 0.75 eV (79%), against measurements that we had marked beforehand as weak.", "In random samples, the differences between a case's states and tops moved by a mean 0.01 eV (1% of their mean size) and at most 0.10 eV, in 174 cases, with two more k-points each way in rev-vdW-DF2. Lone atoms' formation energies then moved by a mean 0.01 eV (1% of their mean size) and at most 0.14 eV, in 171 cases. The Bader charges' grid wasn't tested.", "Our DFT code, a second code with its own datasets, differed on the energies between states and tops by a mean 0.02 eV (1% of their mean size) and at most 0.14 eV, in 122 cases, and in r²SCAN+rVV10 by a mean 0.02 eV (1% of their mean size) and at most 0.15 eV, in 122 cases. It didn't repeat the formation energies.", "On lattice sites, a larger slab moved those differences in rev-vdW-DF2 by a mean 0.11 eV (13% of their mean size) and at most 0.53 eV, in 18 cases, and the formation energies by a mean 0.09 eV (5% of their mean size) and at most 0.59 eV, in 20 cases.", "Between the atoms, a larger slab moved those differences in rev-vdW-DF2 by a mean 0.08 eV (4% of their mean size) and at most 0.37 eV, in 9 cases, and the formation energies by a mean 0.05 eV (4% of their mean size) and at most 0.20 eV, in 9 cases.", "With three times the starts, on the same potential, 1 of 119 states and 1 of 15 tops were new or over 0.05 eV lower."], "sites": [{"site_under_the_outermost_atoms_Å": 0.8, "the_guest_lies": "in the site", "formation_energy_eV": {"rev-vdW-DF2": 0.12, "RPBE": 0.14, "BEEF-vdW": 0.21, "r²SCAN+rVV10": 0.29, "range": "0.17 eV, 89% of their mean size", "signs": "agree"}, "energy_over_that_at_4.2_Å_eV": {"rev-vdW-DF2": -1.51, "RPBE": -1.46, "BEEF-vdW": -1.52, "r²SCAN+rVV10": -1.54, "range": "0.08 eV, 5% of their mean size", "signs": "agree"}, "in_rev-vdW-DF2": {"move_off_the_site_Å": 0.26, "height_over_the_clean_face's_outermost_atoms_Å": -1.04, "nearest_neighbours_Å": {"Si": [2.43, 2.51, 2.59, 2.61, 2.73, 2.74, 2.78, 2.81], "Ta": [3.02]}, "bader_charge_e": -1.25, "largest_move_of_a_film_atom_Å": 0.15, "it_and_its_neighbours_Å": "Pt 0.00 0.00 -1.04; Si -1.26 -0.80 -2.96; Si 1.16 -2.05 -1.89; Si 0.20 2.32 0.09; Si -0.08 2.17 -2.48; Si 2.44 1.15 -1.46; Si 2.36 -0.90 0.00; Si -2.50 1.14 -1.44; Si -2.41 -1.01 0.00; Ta 1.20 0.30 -3.79"}}, {"site_under_the_outermost_atoms_Å": 1.2, "the_guest_lies": "in the site", "formation_energy_eV": {"rev-vdW-DF2": 0.17, "RPBE": 0.16, "BEEF-vdW": 0.23, "r²SCAN+rVV10": 0.3, "range": "0.14 eV, 65% of their mean size", "signs": "agree"}, "energy_over_that_at_4.2_Å_eV": {"rev-vdW-DF2": -1.46, "RPBE": -1.44, "BEEF-vdW": -1.5, "r²SCAN+rVV10": -1.53, "range": "0.09 eV, 6% of their mean size", "signs": "agree"}, "in_rev-vdW-DF2": {"move_off_the_site_Å": 0.28, "height_over_the_clean_face's_outermost_atoms_Å": -1.47, "nearest_neighbours_Å": {"Si": [2.47, 2.47, 2.54, 2.65, 2.67, 2.72, 2.77], "Ta": [2.99]}, "bader_charge_e": -1.23, "largest_move_of_a_film_atom_Å": 0.6, "it_and_its_neighbours_Å": "Pt 0.00 0.00 -1.47; Si -1.11 -2.00 -2.41; Si 1.43 -0.96 -3.25; Si -2.28 0.99 -1.98; Si -2.18 -1.01 -0.36; Si 0.12 2.21 -2.95; Si 2.53 0.91 -1.86; Si -1.02 2.08 0.05; Ta -1.12 0.21 -4.24"}}, {"site_under_the_outermost_atoms_Å": 3.3, "the_guest_lies": "in the site", "formation_energy_eV": {"rev-vdW-DF2": 1.18, "RPBE": 1.15, "BEEF-vdW": 1.28, "r²SCAN+rVV10": 1.34, "range": "0.19 eV, 15% of their mean size", "signs": "agree"}, "energy_over_that_at_4.2_Å_eV": {"rev-vdW-DF2": -0.45, "RPBE": -0.45, "BEEF-vdW": -0.45, "r²SCAN+rVV10": -0.49, "range": "0.04 eV, 9% of their mean size", "signs": "agree"}, "in_rev-vdW-DF2": {"move_off_the_site_Å": 0.22, "height_over_the_clean_face's_outermost_atoms_Å": -3.51, "nearest_neighbours_Å": {"Si": [2.49, 2.57, 2.61, 2.62, 2.67, 2.68, 2.86, 2.91]}, "bader_charge_e": -1.16, "largest_move_of_a_film_atom_Å": 0.29, "it_and_its_neighbours_Å": "Pt 0.00 0.00 -3.51; Si -1.15 -0.84 -5.55; Si 1.19 -2.03 -4.54; Si 0.10 0.20 -0.91; Si 0.01 2.12 -5.04; Si 0.00 2.36 -2.27; Si -2.36 1.08 -4.16; Si 2.55 1.09 -4.17; Si 2.41 -1.17 -2.38"}}, {"site_under_the_outermost_atoms_Å": 4.2, "the_guest_lies": "in the site", "formation_energy_eV": {"rev-vdW-DF2": 1.63, "RPBE": 1.6, "BEEF-vdW": 1.73, "r²SCAN+rVV10": 1.83, "range": "0.23 eV, 14% of their mean size", "signs": "agree"}, "in_rev-vdW-DF2": {"move_off_the_site_Å": 0.11, "height_over_the_clean_face's_outermost_atoms_Å": -4.21, "nearest_neighbours_Å": {"Si": [2.6, 2.64, 2.66, 2.66, 2.73, 2.77, 2.8, 2.83, 3.04, 3.14]}, "bader_charge_e": -1.02, "largest_move_of_a_film_atom_Å": 0.23, "it_and_its_neighbours_Å": "Pt 0.00 0.00 -4.21; Si 1.20 1.93 -2.94; Si 0.13 -0.36 -6.82; Si -1.13 0.68 -1.90; Si -0.03 -2.54 -4.98; Si 0.07 2.14 -5.91; Si 2.44 1.02 -5.04; Si -2.35 -1.20 -3.29; Si -2.48 1.08 -5.05; Si 2.61 -1.23 -3.23; Si 0.05 -2.38 -2.16"}}], "run_times": ["rev-vdW-DF2 single points on a crystal at several volumes in VASP, 3 runs (1 to 9 atoms): 353 to 716 s each on 16 vCPUs (AMD EPYC, Intel Xeon).", "RPBE single points on a crystal at several volumes in VASP, 3 runs (1 to 9 atoms): 21 to 119 s each on 16 vCPUs (AMD EPYC).", "BEEF-vdW single points on a crystal at several volumes in VASP, 3 runs (1 to 9 atoms): 386 to 758 s each on 16 vCPUs (AMD EPYC).", "r²SCAN+rVV10 single points on a crystal at several volumes in VASP, 3 runs (1 to 9 atoms): 97 to 454 s each on 16 vCPUs (AMD EPYC).", "a search with the learned potential PET-MAD, 5 runs (76 atoms): 63 to 119 s each on 16 vCPUs (AMD EPYC).", "rev-vdW-DF2 relaxation of a slab in VASP, with the learned potential PET-MAD choosing the steps, 8 runs (76 atoms): 438 to 1,267 s each on 16 vCPUs (AMD EPYC, Intel Xeon).", "rev-vdW-DF2 single point on a slab in VASP, with Bader's charges by critic2, 5 runs (76 atoms): 472 to 640 s each on 16 vCPUs (AMD EPYC).", "RPBE, BEEF-vdW and r²SCAN+rVV10 single points on a slab in VASP, 5 runs (76 atoms): 2,132 to 2,670 s each on 16 vCPUs (AMD EPYC, Intel Xeon).", "rev-vdW-DF2 test for spin in VASP, 5 runs (76 atoms): 762 to 3,251 s each on 16 vCPUs (AMD EPYC, Intel Xeon)."]}